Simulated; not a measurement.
{"formula": "NiGe", "space_group": "P6_3/mmc", "property": "relaxed structure and formation energy", "method": {"name": "r²SCAN", "program": "dft", "known_error": "On alloys and other crystals with few anions or none in our tests, it missed measured formation enthalpies by 0.05 eV per atom and volumes by 1.5% on average. Its competing phases and elements may have used one too. Put on one zero, their energies agreed within 0.13 meV per atom in nine of ten, but about one magnetic run in fifty ended in another state."}, "notes": ["A learned potential took the relaxation's first steps, and DFT finished it. No distortion of lower symmetry was looked for, except any that an order of spins or orbitals brings, so the crystal may be unstable against one.", "The hull is built from a list of measured and predicted phases of these elements, in the same method. Most of those were relaxed by a learned potential and then loosely by DFT, which in a few left the potential's cell as it was.", "In our tests the cohesive energies of 22 transition metals missed by 0.4 eV per atom on average, and a compound carries its elements' errors in proportion.", "The states at the Fermi level are averaged over about 0.1 eV.", "The formation energy is relative to ferromagnetic fcc Ni and diamond Ge."], "values": {"formation_energy_eV_per_atom": -0.236, "energy_above_hull_meV_per_atom": 28, "cohesive_energy_eV_per_atom": 4.5, "band_gap_eV": 0.0, "states_at_fermi_level_per_eV_per_atom": 0.44, "unenhanced_sommerfeld_coefficient_mJ_per_K2_per_mol_of_atoms": 1.04, "density_g_per_cm3": 7.93, "volume_Å3_per_atom": 13.76, "magnetic_order": "none", "dimensions_of_bonding": 3, "is_polar": false, "nearest_neighbours_Å": {"Ni–Ge": 2.41}, "neighbours": {"Ni": "6 Ge at 2.41 Å and 2 Ni at 2.44 Å", "Ge": "6 Ni at 2.41 Å"}, "shortest_distances_of_other_pairs_Å": {"Ge–Ge": 3.21}, "lowest_mixture_of_other_formulas": [{"formula": "Ni3Ge2", "space_group": "Pnma", "share_of_atoms": 0.833, "formation_energy_eV_per_atom": -0.271, "structure_is_by_analogy": true}, {"formula": "Ge", "share_of_atoms": 0.167}], "energy_above_that_mixture_meV_per_atom": -10}, "measured": ["Measured on NiGe (Pnma): volume 13.40 Å³/atom (diffraction)."], "structure": {"cell": {"a": 3.609, "c": 4.879}, "sites": [["Ni", "2a", 0, 0, 0], ["Ge", "2c", "1/3", "2/3", 0.25]], "relaxed_in": "r²SCAN", "before_relaxation": {"source": "a calculated one from the Alexandria database", "space_group": "P6_3/mmc", "cell": {"a": 3.641, "c": 4.949}, "sites": [["Ni", "2a", 0, 0, 0], ["Ge", "2c", "1/3", "2/3", 0.25]]}}, "notes_on_the_results": {"notes": ["The crystal lies 28 meV per atom above another structure of this formula, a measured one (COD 9008935) in space group Pnma. That structure has a formation energy of −0.263 eV per atom and 13.3 Å³ per atom, and is listed with 8 atoms in its primitive cell. On its own mesh of k-points, that structure's gap is zero in r²SCAN.", "The relaxed crystal is itself among the listed phases, one built by analogy with a form of NiSn.", "No lower state came from starting with parallel spins."]}, "run_times": {"relaxation_and_ground_state": ["The learned potential PET-OMat, first guess at the structure, which DFT may not use (4 atoms): 10 s on 4 vCPUs (AMD EPYC).", "r²SCAN single point, 4 runs (4 atoms): from 5 s to 7 s (both of those: 700 k-points, spin-polarised, light settings) on 4 vCPUs (AMD EPYC), summing to 23 s.", "r²SCAN relaxation (4 atoms, 800 k-points, 6 steps): 8 s on 4 vCPUs (AMD EPYC).", "r²SCAN relaxation (4 atoms, 4,536 k-points, 5 steps): 6 s on 16 vCPUs (AMD EPYC).", "r²SCAN single point with band energies (4 atoms, 968 k-points, bands at 296 k-points): 9 s on 4 vCPUs (AMD EPYC).", "Together these used 4.9 vCPU-minutes."]}}